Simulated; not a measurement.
{"formula": "Co2TiGe", "space_group": "P6_3/mmc", "property": "magnetic ground state among collinear orders", "method": {"name": "r²SCAN", "program": "dft", "known_error": "On metals of V to Ni other than oxides and halides in our tests, it told rightly whether a magnet has a net moment or is an antiferromagnet in 82 of 96, made strong magnets' net moments 14% too large on average, and gave moments to 13 of 22 that have no magnetic order. Its competing phases and elements may have used any of our builds. Put on one zero, their energies agreed within 0.13 meV per atom in nine of ten, but about one magnetic run in fifty ended in another state."}, "notes": ["The moments are spins alone, and a site's is that within a sphere whose radius is about 0.4 of its atom's shortest bond.", "r²SCAN puts the magnetic metals Cr, Fe and Co too low in energy beside many of their compounds, so one that has been made can seem unstable, most of all where that element is among its competing phases.", "Plain r²SCAN's moments in the antiferromagnetic metals that we tested were about right where the measured ones are large, but 1 to 2 μB too high where those are about 2 μB or less. Plain r²SCAN also gives moments, small or large, to many metals that have no magnetic order."], "caution": "Some of these results are doubtful; see the notes after them.", "values": {"magnetic_order": "antiferromagnetic", "kind_of_order_is_decided_in_this_method": true, "net_moment_μB_per_formula_unit": 0.0, "site_moments_μB": {"Co": [1.19, -1.19], "Ti": [0.03, -0.03]}, "list_of_orders": [{"order": "the ground state's order (spins opposed in none of the Co–Co pairs at 2.34 Å and 2/3 at 2.72 Å)", "energy_meV_per_magnetic_atom": -26}, {"order": "spins opposed in none of the Co–Co pairs at 2.34 Å and 1/3 at 2.72 Å", "energy_meV_per_magnetic_atom": -26}, {"order": "spins opposed in none of the Co–Co pairs at 2.34 Å and all at 2.72 Å", "energy_meV_per_magnetic_atom": -7.4}, {"order": "parallel spins", "energy_meV_per_magnetic_atom": 0}, {"order": "spins opposed in all of the Co–Co pairs at 2.34 Å and none at 2.72 Å (0.7 μB on Co)", "energy_meV_per_magnetic_atom": 92}]}, "measured": ["Measured on Co2TiGe (L2_1 Heusler, Fm-3m): saturation moment per atom 0.485 μB (5 K, SQUID magnetometry).", "Measured on TiCo2Ge (Fm-3m): saturation moment per atom 0.4975 μB (polycrystal, 2 K, SQUID-VSM saturation magnetization)."], "structure": {"cell": {"a": 3.964, "c": 7.661}, "sites": [["Co", "4f", "1/3", "2/3", 0.5971], ["Ti", "2c", "1/3", "2/3", 0.25], ["Ge", "2a", 0, 0, 0]], "relaxed_in": "r²SCAN", "starting_structure": "a calculated one from the Open Quantum Materials Database"}, "ground_state": {"method": "r²SCAN", "program": "dft", "energy_above_hull_meV_per_atom": 159}, "notes_on_the_results": {"notes": ["By their coarse meshes of k-points, the list's energies can be several meV off.", "The crystal lies 159 meV per atom above another structure of this formula, one from the Materials Project in space group Fm-3m.", "Spins are parallel out to 2.34 Å, and opposed in 2/3 of the Co–Co pairs at 2.73 Å. The spins form alternating (110) layers, 2.0 Å apart.", "This is the lowest state found from 11 collinear starts. The list's distances and energies, per Co, are from rougher runs with fewer k-points, on the structure relaxed from parallel spins. With the two compared states relaxed and with the full k-points, this state lies 28 meV per Co below parallel spins. The list leaves out further states, from +95 up.", "In its magnetic order, a distortion strains the crystal by up to 0.6% and shifts atoms by up to 0.02 Å, which is averaged out in the structure that is given."]}}